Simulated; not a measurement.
{"formula": "Mo0.5Nb0.5Se2", "space_group": "P6_3/mmc", "property": "random alloy", "of": {"alloy": "Mo1-xNbxSe2", "x": 0.5}, "method": {"name": "r²SCAN+rVV10 on a special quasirandom cell of 60 atoms, at 0 K and without the entropy of mixing", "program": "The DFT code, and icet 4.0 for the arrangement", "known_error": "We have no test on such alloys, and in our tests on eight alloys of two metals, the mixing energy missed the measured or fitted one by 17 meV per atom on average, and by 48 in Cu–Au."}, "notes": ["In our tests on metals, r²SCAN made strong magnets' moments 14% too large on average, and gave moments to many that have no magnetic order, which can also shift a mixing energy.", "Without a U, r²SCAN's gap in a compound with moments on an open d shell can be several times too narrow, or missing.", "The distances are means over each shared site's 6 nearest atoms.", "The formation energy is relative to bcc Mo, bcc Nb and trigonal Se."], "caution": "Some of these results are doubtful; see the notes after them.", "values": {"mixing_energy_meV_per_atom": 12.5, "interaction_parameter_eV_per_shared_site": 0.15, "formation_energy_eV_per_atom": -0.868, "net_spin_moment_μB_per_atom": 0.06, "mean_sizes_of_spin_moments_in_atomic_spheres_μB": {"Mo": 0.19, "Nb": 0.18}, "density_g_per_cm3": 6.51, "volume_Å3_per_atom": 21.47, "volume_above_vegards_law_percent": -0.7, "mean_nearest_neighbour_distances_Å": {"Mo–Se": 2.54, "Nb–Se": 2.59}}, "structure": {"cell": {"a": 3.39, "c": 12.94}, "sites": [[{"Mo": 0.5, "Nb": 0.5}, "2c", "1/3", "2/3", 0.25], ["Se", "4f", "1/3", "2/3", 0.6219]], "relaxed_in": "r²SCAN+rVV10", "starting_structure": "one between the relaxed MoSe2 and NbSe2, both begun in the structure of MoSe2, which is a calculated one from the Materials Project"}, "ground_state": {"method": "r²SCAN+rVV10", "program": "dft", "energy_above_hull_meV_per_atom": 13}, "notes_on_the_results": {"notes": ["The cell has no gap in r²SCAN+rVV10, so HSE06 wasn't run.", "By a learned potential, MoSe2 would distort in this structure and gain 1 meV per atom. Its energy and volume leave that out, while the alloy's cell was free to distort, so the mixing energy may be too low, and the departure from Vegard's law may be the distortion's.", "By a learned potential, NbSe2 would distort in this structure and gain 2 meV per atom. Its energy and volume leave that out, while the alloy's cell was free to distort, so the mixing energy may be too low, and the departure from Vegard's law may be the distortion's.", "The mixing energy takes the end members on the cell's own k-points, and would be 12.4 meV per atom with them on their usual meshes. In our tests on small cells of metals, the k-points left errors of up to 4 meV per atom in the mixing energy.", "The cell's spins were started in the ferromagnetic order that was found for NbSe2. No other start was tried, so a lower state may exist, and a real alloy's spins may be disordered. The mixing energy is taken from each end member's own lowest state, which for MoSe2 has no moments.", "Of its spins, 1 of the 6 on Mo ended against the net moment, and none had turned over.", "The structure is the supercell's average, in MoSe2's symmetry, and the atoms lie up to 0.10 Å from its sites. A learned potential took the relaxation's first steps, and DFT finished it.", "Another structure of this formula, one from the Materials Project in space group P-6m2, lies 5 meV per atom above the crystal, which counts as a tie, and has nearly the same volume."]}, "run_times": {"this_property": ["r²SCAN+rVV10 single point, 7 runs (6 atoms): from 8 s (300 k-points, light settings) to 19 s (98 k-points, spin-polarised) on 4 vCPUs, summing to 1.7 min.", "r²SCAN+rVV10 single point, 8 runs: from 5 s (12 atoms, 200 k-points, spin-polarised, light settings) to 54 s (6 atoms, 900 k-points, spin-polarised) on 16 vCPUs (AMD EPYC), summing to 2.7 min.", "r²SCAN+rVV10 single point (60 atoms, 90 k-points, spin-polarised): 6.3 min on 32 vCPUs (AMD EPYC).", "r²SCAN+rVV10 relaxation, 3 runs (6 atoms): from 19 s (98 k-points, 2 steps) to 40 s (98 k-points, 7 steps) on 4 vCPUs (Intel Xeon), summing to 85 s.", "r²SCAN+rVV10 relaxation, 8 runs (spin-polarised): from 9 s (6 atoms, 363 k-points, 7 steps) to 20 min (60 atoms, 32 k-points, 5 steps) on 16 vCPUs (AMD EPYC), summing to 39 min.", "r²SCAN+rVV10 single point with band energies, 3 runs (6 atoms, 300 k-points): from 7 s (bands at 20 k-points) to 29 s (bands at 97 k-points) on 4 vCPUs (Intel Xeon), summing to 46 s.", "r²SCAN+rVV10 single point with band energies, 2 runs (6 atoms, 768 k-points, spin-polarised): 10 s (bands at 29 k-points) and 15 s (bands at 144 k-points) on 16 vCPUs (AMD EPYC).", "The learned potential PET-MAD, first guess at the structure, which DFT may not use (6 atoms): 9 s on 4 vCPUs (AMD EPYC).", "The learned potential PET-OMat, relaxations of the shaken end members, with the choice of their supercell (60 atoms): 2.9 min on 4 vCPUs (AMD EPYC).", "icet and the learned potential PET-OMat, search for a special quasirandom structure, and its relaxation to start DFT from (60 atoms): 1.7 min on 4 vCPUs (AMD EPYC).", "r²SCAN+rVV10 relaxation, unconverged (60 atoms, 32 k-points, spin-polarised, 6 steps): 20 min on 16 vCPUs (AMD EPYC).", "Together these used 20 vCPU-hours.", "Its runs, timed or not, include those on its pure end members."]}}